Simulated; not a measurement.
{"formula": "In4Sn3O12", "space_group": "P1", "property": "infrared spectrum", "method": {"name": "r²SCAN, from the harmonic vibrations at Γ and the Born charges", "program": "dft", "known_error": "In our tests of r²SCAN on 200 measured infrared and Raman lines of 41 crystals, half of the frequencies were within 1.6% and nine in ten within 7%, soft ones worst, but no intensity was compared with a measurement."}, "notes": ["By symmetry, the optical modes are 54A, seen in both Raman and infrared spectra.", "Only a few kinds of bond are examined in naming a mode's motion, so it may also stretch others.", "The lines are at their harmonic, transverse frequencies. Stability away from Γ wasn't calculated. Intensities are areas, averaged over directions and for a mole of the formula as it's written. A relative one has the largest as 100. Only the main shares of the kinetic energy are given.", "The values leave out spin–orbit coupling.", "The remaining notes are on the crystal's structure and ground state.", "The gap of an oxide of Zn, Cd, In or tetravalent Sn in r²SCAN is often half the real one."], "structure": {"cell": {"a": 6.184, "b": 6.242, "c": 6.273, "alpha": 99.47, "beta": 99.46, "gamma": 99.46}, "sites": [["In", "1a", 0, 0, 0], ["In", "1a", 0.0924, 0.5525, 0.2547], ["In", "1a", 0.5343, 0.2897, 0.18], ["In", "1a", 0.7058, 0.8153, 0.4666], ["Sn", "1a", 0.2558, 0.0831, 0.5444], ["Sn", "1a", 0.3968, 0.6902, 0.8627], ["Sn", "1a", 0.7922, 0.3746, 0.7243], ["O", "1a", 0.0781, 0.5859, 0.9063], ["O", "1a", 0.2159, 0.2647, 0.294], ["O", "1a", 0.3022, 0.7595, 0.5544], ["O", "1a", 0.3403, 0.0032, 0.9568], ["O", "1a", 0.4521, 0.373, 0.7511], ["O", "1a", 0.478, 0.6252, 0.1739], ["O", "1a", 0.574, 0.105, 0.4609], ["O", "1a", 0.7147, 0.7684, 0.8058], ["O", "1a", 0.8106, 0.2736, 0.0248], ["O", "1a", 0.8144, 0.4975, 0.4479], ["O", "1a", 0.9856, 0.1179, 0.6822], ["O", "1a", 0.9841, 0.8667, 0.2874]], "relaxed_in": "r²SCAN", "starting_structure": "a calculated one from the Materials Project"}, "values": {"infrared_active_lines": 54, "strongest_line_cm-1": 414, "its_intensity_km_per_mol": 1751, "total_intensity_km_per_mol": 13275, "highest_polar_longitudinal_frequency_cm-1": 716, "lines": [{"frequency_cm-1": 95, "symmetry": "A", "relative_intensity": 6, "raman_active": true, "kinetic_energy": "Sn 48%, In 34%, O 17%"}, {"frequency_cm-1": 102, "symmetry": "A", "relative_intensity": 2, "raman_active": true, "kinetic_energy": "In 64%, Sn 25%"}, {"frequency_cm-1": 105, "symmetry": "A", "relative_intensity": 7, "raman_active": true, "kinetic_energy": "In 68%, Sn 23%"}, {"frequency_cm-1": 110, "symmetry": "A", "relative_intensity": 12, "raman_active": true, "kinetic_energy": "In 58%, O 26%, Sn 16%"}, {"frequency_cm-1": 117, "symmetry": "A", "relative_intensity": 16, "raman_active": true, "kinetic_energy": "In 45%, Sn 30%, O 25%"}, {"frequency_cm-1": 127, "symmetry": "A", "relative_intensity": 0, "raman_active": true, "kinetic_energy": "In 70%, Sn 15%"}, {"frequency_cm-1": 138, "symmetry": "A", "relative_intensity": 0, "raman_active": true, "kinetic_energy": "In 74%, Sn 20%"}, {"frequency_cm-1": 157, "symmetry": "A", "relative_intensity": 13, "raman_active": true, "kinetic_energy": "O 39%, In 37%, Sn 23%"}, {"frequency_cm-1": 164, "symmetry": "A", "relative_intensity": 19, "raman_active": true, "kinetic_energy": "O 51%, In 28%, Sn 21%"}, {"frequency_cm-1": 172, "symmetry": "A", "relative_intensity": 1, "raman_active": true, "kinetic_energy": "In 58%, Sn 27%, O 15%"}, {"frequency_cm-1": 175, "symmetry": "A", "relative_intensity": 0, "raman_active": true, "kinetic_energy": "In 65%, Sn 21%"}, {"frequency_cm-1": 180, "symmetry": "A", "relative_intensity": 2, "raman_active": true, "kinetic_energy": "In 54%, Sn 34%"}, {"frequency_cm-1": 182, "symmetry": "A", "relative_intensity": 4, "raman_active": true, "kinetic_energy": "Sn 66%, O 18%, In 16%"}, {"frequency_cm-1": 188, "symmetry": "A", "relative_intensity": 16, "raman_active": true, "kinetic_energy": "In 59%, Sn 28%"}, {"frequency_cm-1": 192, "symmetry": "A", "relative_intensity": 9, "raman_active": true, "kinetic_energy": "In 45%, Sn 41%"}, {"frequency_cm-1": 213, "symmetry": "A", "relative_intensity": 10, "raman_active": true, "kinetic_energy": "Sn 36%, In 34%, O 31%"}, {"frequency_cm-1": 224, "symmetry": "A", "relative_intensity": 2, "raman_active": true, "kinetic_energy": "Sn 35%, In 35%, O 30%"}, {"frequency_cm-1": 231, "symmetry": "A", "relative_intensity": 3, "raman_active": true, "kinetic_energy": "In 54%, Sn 26%, O 20%"}, {"frequency_cm-1": 252, "symmetry": "A", "relative_intensity": 47, "raman_active": true, "kinetic_energy": "O 49%, In 25%, Sn 25%"}, {"frequency_cm-1": 262, "symmetry": "A", "relative_intensity": 4, "raman_active": true, "kinetic_energy": "O 49%, Sn 29%, In 22%"}, {"frequency_cm-1": 269, "symmetry": "A", "relative_intensity": 10, "raman_active": true, "kinetic_energy": "O 48%, Sn 38%"}, {"frequency_cm-1": 271, "symmetry": "A", "relative_intensity": 3, "raman_active": true, "kinetic_energy": "O 44%, Sn 39%, In 16%"}, {"frequency_cm-1": 284, "symmetry": "A", "relative_intensity": 3, "raman_active": true, "kinetic_energy": "O 64%, Sn 20%, In 16%"}, {"frequency_cm-1": 294, "symmetry": "A", "relative_intensity": 0, "raman_active": true, "kinetic_energy": "O 79%"}, {"frequency_cm-1": 315, "symmetry": "A", "relative_intensity": 41, "raman_active": true, "kinetic_energy": "O 89%", "motion": "stretches In–O"}, {"frequency_cm-1": 318, "symmetry": "A", "relative_intensity": 5, "raman_active": true, "kinetic_energy": "O 85%", "motion": "stretches In–O"}, {"frequency_cm-1": 329, "symmetry": "A", "relative_intensity": 6, "raman_active": true, "kinetic_energy": "O 91%"}, {"frequency_cm-1": 337, "symmetry": "A", "relative_intensity": 0, "raman_active": true, "kinetic_energy": "O 92%", "motion": "stretches In–O"}, {"frequency_cm-1": 352, "symmetry": "A", "relative_intensity": 14, "raman_active": true, "kinetic_energy": "O 89%", "motion": "stretches In–O"}, {"frequency_cm-1": 372, "symmetry": "A", "relative_intensity": 28, "raman_active": true, "kinetic_energy": "O 88%"}, {"frequency_cm-1": 394, "symmetry": "A", "relative_intensity": 21, "raman_active": true, "kinetic_energy": "O 95%", "motion": "stretches In–O"}, {"frequency_cm-1": 404, "symmetry": "A", "relative_intensity": 16, "raman_active": true, "kinetic_energy": "O 95%", "motion": "stretches In–O"}, {"frequency_cm-1": 410, "symmetry": "A", "relative_intensity": 53, "raman_active": true, "kinetic_energy": "O 93%", "motion": "stretches In–O"}, {"frequency_cm-1": 414, "symmetry": "A", "relative_intensity": 100, "raman_active": true, "kinetic_energy": "O 90%", "motion": "stretches In–O"}, {"frequency_cm-1": 421, "symmetry": "A", "relative_intensity": 74, "raman_active": true, "kinetic_energy": "O 92%", "motion": "stretches In–O"}, {"frequency_cm-1": 459, "symmetry": "A", "relative_intensity": 0, "raman_active": true, "kinetic_energy": "O 97%", "motion": "stretches In–O"}, {"frequency_cm-1": 468, "symmetry": "A", "relative_intensity": 20, "raman_active": true, "kinetic_energy": "O 95%", "motion": "stretches In–O"}, {"frequency_cm-1": 476, "symmetry": "A", "relative_intensity": 36, "raman_active": true, "kinetic_energy": "O 94%", "motion": "stretches In–O"}, {"frequency_cm-1": 486, "symmetry": "A", "relative_intensity": 21, "raman_active": true, "kinetic_energy": "O 95%", "motion": "stretches In–O"}, {"frequency_cm-1": 491, "symmetry": "A", "relative_intensity": 3, "raman_active": true, "kinetic_energy": "O 96%", "motion": "stretches In–O and Sn–O"}, {"frequency_cm-1": 506, "symmetry": "A", "relative_intensity": 35, "raman_active": true, "kinetic_energy": "O 94%", "motion": "stretches Sn–O"}, {"frequency_cm-1": 522, "symmetry": "A", "relative_intensity": 6, "raman_active": true, "kinetic_energy": "O 98%", "motion": "stretches Sn–O and In–O"}, {"frequency_cm-1": 551, "symmetry": "A", "relative_intensity": 0, "raman_active": true, "kinetic_energy": "O 99%", "motion": "stretches In–O"}, {"frequency_cm-1": 553, "symmetry": "A", "relative_intensity": 11, "raman_active": true, "kinetic_energy": "O 98%", "motion": "stretches In–O and Sn–O"}, {"frequency_cm-1": 560, "symmetry": "A", "relative_intensity": 3, "raman_active": true, "kinetic_energy": "O 99%", "motion": "stretches In–O and Sn–O"}, {"frequency_cm-1": 577, "symmetry": "A", "relative_intensity": 14, "raman_active": true, "kinetic_energy": "O 98%", "motion": "stretches Sn–O and In–O"}, {"frequency_cm-1": 599, "symmetry": "A", "relative_intensity": 2, "raman_active": true, "kinetic_energy": "O 98%", "motion": "stretches Sn–O and In–O"}, {"frequency_cm-1": 604, "symmetry": "A", "relative_intensity": 5, "raman_active": true, "kinetic_energy": "O 97%", "motion": "stretches Sn–O and In–O"}, {"frequency_cm-1": 617, "symmetry": "A", "relative_intensity": 15, "raman_active": true, "kinetic_energy": "O 97%", "motion": "stretches Sn–O and In–O"}, {"frequency_cm-1": 636, "symmetry": "A", "relative_intensity": 12, "raman_active": true, "kinetic_energy": "O 96%", "motion": "stretches Sn–O and In–O"}, {"frequency_cm-1": 646, "symmetry": "A", "relative_intensity": 9, "raman_active": true, "kinetic_energy": "O 97%", "motion": "stretches Sn–O and In–O"}, {"frequency_cm-1": 664, "symmetry": "A", "relative_intensity": 5, "raman_active": true, "kinetic_energy": "O 98%", "motion": "stretches In–O and Sn–O"}, {"frequency_cm-1": 680, "symmetry": "A", "relative_intensity": 4, "raman_active": true, "kinetic_energy": "O 98%", "motion": "stretches Sn–O"}, {"frequency_cm-1": 711, "symmetry": "A", "relative_intensity": 2, "raman_active": true, "kinetic_energy": "O 99%", "motion": "stretches Sn–O"}]}, "ground_state": {"method": "r²SCAN", "program": "dft", "energy_above_hull_meV_per_atom": 40, "magnetic_order": "none"}, "notes_on_the_results": {"notes": ["The Born charges, as means over directions and each element's atoms, are 3.41 for In, 4.22 for Sn and −2.19 for O. A line's dipole needn't follow from the mean Born charges, since their principal values run from −2.78 to −1.64 for O."]}, "run_times": {"this_property": ["r²SCAN DFPT Γ-point phonons, permittivity and Born charges with their ground state (19 atoms, 75 k-points, further k-points of its own for the field's response): 5.1 min on 16 vCPUs (AMD EPYC)."]}}